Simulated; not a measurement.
{"material": "amorphous Fe₇₀B₁₈P₇Ta₅", "nominal_atomic_percent": {"B": 18.0, "Fe": 70.0, "P": 7.0, "Ta": 5.0}, "how_its_cells_were_made": "The learned potential PET-OMat-S 1.0 cooled 4 melts of about 100 atoms (starting temperature 2400 to 2600 K) at 65 to 70 K/ps, with its pressure corrected to DFT's, to 45% of their starting temperature, and then to 300 K in a few ps. VASP, in r²SCAN at one k-point, with collinear spin from a ferromagnetic start, then relaxed each glass's atoms and volume at 0 K. So fast a quench leaves more disorder than a real glass has, and the composition may really crystallise or unmix.", "cell": "Number 2 of 4. One cell's values scatter about the glass's.", "atoms_in_the_cell": {"B": 18, "Fe": 70, "P": 7, "Ta": 5}, "structure": {"method": "A learned potential's quench, relaxed in r²SCAN by VASP.", "cubic_cell_side_angstrom": 10.312, "positions_angstrom": {"B": [[4.51, 2.83, 8.46], [0.72, 7.73, 1.63], [1.31, 0.5, 3.03], [2.6, 8.93, 6.53], [0.66, 2.69, 8.01], [1.93, 1.4, 0.19], [7.65, 4.85, 1.68], [3.17, 0.02, 5.55], [1.92, 5.66, 4.01], [3.95, 6.4, 1.46], [6.81, 7.72, 1.1], [7.42, 4.39, 8.22], [4.34, 9.14, 9.64], [4.94, 6.06, 8.52], [9.35, 4.18, 5.44], [3.52, 5.63, 7.66], [0.06, 7.82, 5.18], [9.75, 8.64, 0.81]], "Fe": [[2.9, 8.03, 0.59], [8.43, 8.02, 4.2], [6.31, 2.44, 5.43], [8.66, 6.93, 1.8], [9.66, 4.34, 1.55], [0.15, 1.93, 1.6], [0.43, 3.92, 3.67], [2.8, 3.8, 3.88], [5.23, 4.37, 7.36], [2.23, 1.62, 4.53], [6.28, 9.77, 0.35], [6.66, 2.5, 7.92], [8.65, 6.66, 6.06], [0.2, 6.68, 3.48], [1.46, 5.77, 7.86], [8.89, 0.3, 0.51], [10.0, 9.26, 8.95], [0.46, 5.67, 5.65], [9.39, 4.51, 7.52], [2.71, 1.56, 8.6], [2.4, 7.78, 2.96], [5.21, 1.96, 1.36], [8.06, 0.35, 8.25], [7.35, 4.54, 6.0], [4.2, 9.82, 7.32], [2.2, 9.58, 9.01], [6.38, 6.64, 4.25], [6.46, 0.93, 2.99], [7.78, 0.43, 5.03], [4.16, 8.47, 4.89], [10.12, 9.21, 2.97], [2.66, 3.74, 7.92], [0.86, 8.08, 7.17], [0.96, 7.42, 9.84], [9.17, 2.15, 6.7], [7.82, 2.77, 1.67], [0.31, 1.12, 9.32], [1.22, 3.34, 10.01], [3.02, 4.95, 5.84], [3.33, 5.5, 9.79], [6.91, 6.37, 8.07], [7.75, 9.19, 2.16], [5.05, 0.93, 9.09], [10.21, 1.12, 4.54], [3.84, 2.15, 6.35], [1.46, 9.38, 4.71], [1.24, 9.92, 1.1], [8.04, 8.16, 9.94], [9.53, 6.71, 8.39], [3.36, 7.65, 8.25], [3.53, 2.97, 0.01], [3.37, 0.01, 3.23], [8.45, 2.77, 4.14], [4.56, 2.31, 3.62], [6.04, 8.77, 8.42], [5.12, 0.36, 5.03], [2.49, 2.19, 2.08], [6.65, 8.65, 6.12], [9.45, 9.46, 6.09], [8.15, 5.52, 10.02], [5.32, 7.17, 10.13], [6.04, 5.99, 1.83], [3.64, 0.29, 0.68], [8.5, 5.28, 3.69], [1.04, 3.28, 6.04], [4.2, 4.29, 1.87], [2.25, 7.16, 5.44], [6.38, 3.92, 3.2], [4.02, 6.07, 3.66], [4.98, 6.68, 6.31]], "P": [[8.73, 0.9, 2.78], [8.24, 8.35, 7.67], [6.16, 0.58, 6.96], [6.36, 9.05, 3.97], [6.95, 1.61, 10.14], [5.09, 4.46, 5.05], [0.14, 5.27, 9.89]], "Ta": [[1.21, 0.58, 6.86], [1.76, 5.51, 1.62], [8.95, 2.95, 9.52], [5.96, 4.14, 10.08], [4.88, 8.5, 2.13]]}}, "density": {"method": "The volume that VASP's r²SCAN gave after the learned potential's quench.", "known_error": "Against 31 measured amorphous metals it was 3% high on average, and its root-mean-square error in a change was 9%.", "g_per_cm3": 7.91}}